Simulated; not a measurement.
{"formula": "CaIr6Si4", "space_group": "P-6m2", "property": "plasma frequency and Fermi velocity", "method": {"name": "r²SCAN", "program": "The DFT code and BoltzTraP2 26.3.1", "known_error": "In our tests on 28 metals, its plasma frequencies missed the measured ones by 13% in the median and were mostly too high, most of all in the magnets Fe and FeSn, at 1.7 and 2.6 times the measured."}, "notes": ["BoltzTraP2 interpolated the bands from 126 irreducible k-points. The sums over the Fermi surface are at 300 K, without spin–orbit coupling. The plasma frequency is Drude's, unscreened. All electrons are taken to have one mean free path λ, which isn't calculated. Correlations that make electrons heavier are left out."], "values": {"plasma_frequency_eV": 3.4, "rms_fermi_velocity_1e5_m_per_s": 4.86, "resistivity_times_mean_free_path_1e-16_ohm_m2": 21.9, "lowest_plasma_frequency_eV": 3.33, "highest_plasma_frequency_eV": 3.55, "resistivity_times_mean_free_path_along_best_axis_1e-16_ohm_m2": 20.4, "resistivity_times_mean_free_path_along_worst_axis_1e-16_ohm_m2": 22.7}, "structure": {"cell": {"a": 7.002, "c": 3.798}, "sites": [["Ca", "1a", 0, 0, 0], ["Ir", "3j", 0.5332, 0.4668, 0], ["Ir", "3k", 0.1989, 0.8011, 0.5], ["Si", "1c", "1/3", "2/3", 0], ["Si", "3k", 0.8038, 0.1962, 0.5]], "relaxed_in": "r²SCAN", "starting_structure": "a calculated one from the Alexandria database"}, "ground_state": {"method": "r²SCAN", "program": "dft", "energy_above_hull_meV_per_atom": 6, "magnetic_order": "none"}, "notes_on_the_results": {"notes": ["The plasma frequency is 3.33 eV in the ab plane and 3.55 along c, with a root mean square of 3.40. On their own k-mesh, these sums have 0.28 states per eV and atom at the Fermi level.", "The resistivity times λ is 22.7 × 10⁻¹⁶ Ω m² in the ab plane and 20.4 along c, with a harmonic mean of 21.9."]}, "run_times": {"this_property": ["r²SCAN single point with band energies (11 atoms, 396 k-points, bands at 56 k-points): 26 s on 4 vCPUs (AMD EPYC).", "r²SCAN single point with band energies, 2 runs (11 atoms, 396 k-points): 13 s (bands at 126 k-points) and 20 s (bands at 320 k-points) on 16 vCPUs (AMD EPYC).", "BoltzTraP2, band interpolation and Boltzmann transport, 2 runs (11 atoms, 4 bands): 3 s (56 irreducible k-points) and 4 s (126 irreducible k-points) on 4 vCPUs.", "Together these used 11 vCPU-minutes."]}}